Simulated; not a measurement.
{"material": "amorphous Al₄₇Hf₃₉Si₁₄ oxide", "nominal_atomic_percent": {"Al": 17.0, "Hf": 14.1, "O": 63.83, "Si": 5.06}, "how_its_cells_were_made": "The learned potential PET-MAD-S 1.6 cooled 6 melts of about 100 atoms (starting temperature 3900 to 4500 K) at 86 to 98 K/ps, with its pressure corrected to DFT's, to 45% of their starting temperature, and then to 300 K in a few ps. VASP, in r²SCAN+rVV10 without spin, then relaxed each glass's atoms and volume at 0 K. Springs kept the hot anions from pairing. So fast a quench leaves more disorder than a real glass has, and the composition may really crystallise or unmix.", "cell": "Number 3 of 6. One cell's values scatter about the glass's.", "atoms_in_the_cell": {"Al": 16, "Hf": 14, "O": 62, "Si": 5}, "structure": {"method": "A learned potential's quench, last relaxed in r²SCAN+rVV10 by our DFT code.", "cubic_cell_side_angstrom": 10.55, "positions_angstrom": {"Al": [[7.46, 8.51, 8.15], [5.75, 6.72, 9.37], [4.79, 2.39, 6.24], [0.86, 5.17, 10.2], [2.08, 3.69, 5.27], [1.36, 3.02, 8.25], [0.7, 4.05, 2.05], [6.92, 1.15, 7.95], [2.91, 2.67, 0.28], [5.53, 3.41, 9.21], [4.91, 5.08, 6.02], [3.25, 7.25, 1.1], [2.06, 5.92, 7.25], [0.1, 0.37, 8.98], [8.07, 6.48, 5.6], [9.03, 9.96, 1.03]], "Hf": [[1.06, 1.01, 5.69], [8.47, 4.5, 2.6], [5.54, 9.4, 1.03], [10.37, 8.42, 6.41], [3.33, 0.4, 8.11], [0.63, 8.05, 9.57], [8.91, 2.53, 10.17], [8.14, 3.2, 6.13], [4.71, 8.1, 6.37], [3.55, 1.17, 3.28], [9.05, 1.45, 3.48], [6.02, 2.65, 1.54], [0.81, 6.36, 4.08], [5.89, 6.39, 3.35]], "O": [[4.01, 5.85, 1.93], [9.45, 0.57, 10.31], [2.62, 10.07, 3.96], [1.93, 4.06, 0.76], [9.6, 8.3, 0.5], [1.18, 2.87, 6.56], [8.35, 7.91, 6.76], [9.77, 7.06, 5.01], [7.55, 7.37, 9.6], [10.2, 3.06, 2.93], [7.11, 10.14, 8.53], [7.9, 3.23, 4.14], [5.78, 9.6, 5.57], [3.21, 9.09, 1.4], [4.76, 7.58, 0.02], [8.09, 2.39, 1.67], [5.25, 1.95, 8.09], [7.82, 6.03, 3.82], [5.12, 0.72, 1.97], [7.34, 9.86, 0.82], [8.61, 5.03, 6.41], [10.08, 4.03, 0.39], [3.76, 6.25, 6.86], [5.13, 1.5, 4.57], [1.41, 5.3, 5.71], [2.05, 4.56, 3.4], [8.14, 2.4, 8.15], [1.62, 7.99, 5.21], [10.38, 5.56, 2.54], [10.03, 9.28, 8.4], [7.39, 0.33, 3.76], [9.73, 1.86, 5.39], [4.09, 7.83, 4.38], [8.09, 5.95, 1.12], [1.54, 4.76, 8.58], [2.51, 1.18, 1.27], [0.02, 2.19, 8.96], [4.08, 10.49, 10.05], [4.5, 5.09, 4.22], [2.04, 7.48, 2.82], [1.11, 7.33, 7.76], [3.63, 3.74, 6.12], [9.85, 0.03, 2.41], [4.0, 3.11, 2.53], [6.07, 3.72, 6.28], [5.86, 8.11, 2.44], [6.34, 4.48, 2.28], [5.52, 5.09, 8.92], [1.31, 0.36, 7.63], [10.43, 10.0, 5.38], [1.87, 6.75, 0.05], [5.87, 7.75, 7.95], [2.07, 2.16, 4.26], [6.12, 6.5, 5.54], [10.01, 6.32, 9.74], [1.45, 9.95, 10.08], [3.44, 1.16, 6.34], [6.88, 2.86, 10.21], [2.61, 2.19, 9.16], [6.97, 1.26, 6.2], [4.57, 3.08, 0.11], [3.47, 9.11, 7.49]], "Si": [[6.35, 0.4, 4.95], [8.74, 6.92, 0.08], [2.77, 10.32, 0.46], [2.65, 8.45, 4.02], [3.64, 4.64, 2.93]]}}, "density": {"method": "The volume that VASP's r²SCAN+rVV10 gave after the learned potential's quench.", "known_error": "It was 4% from the measured density (root mean square) in 45 oxide glasses and dense films.", "g_per_cm3": 5.75}, "thermal_conductivity": {"method": "Calculated by the harmonic theory of Allen and Feldman, in r²SCAN+rVV10 without spin, by our plane-wave PAW DFT code. That relaxed the cell's atoms again at its volume, to 0.003 eV/Å, and found its force constants by perturbation theory, at 500 eV and Γ. They were interpolated to 4×4×4 wavevectors, with the long-ranged forces of the Born charges. A mode's diffusivity sums its couplings to the others by the heat flux, and we gave that sum's delta function a Gaussian's standard deviation of 1.4 meV, which is four spacings of the lower half of the modes. The modes have Bose–Einstein statistics, and the structure is frozen at every temperature. Anharmonicity, the long free paths of sound waves, any electrons' heat and a film's interfaces are left out.", "known_error": "It usually reads low, and it failed its check on films. For about 55 bulk oxide glasses at room temperature, it gave a median 0.8 of the measured value, and 0.65 to 1.1 for eight in ten. About a quarter of those were measured as diffusivities, which we multiplied by our own heat capacities. For 19 oxide and nitride films the median was 0.8 too, but that range was 0.5 to 1.6, and it predicted the changes between one laboratory's films no better than assuming none. In–Zn and In–Ga–Zn oxides read 0.45 to 0.75, and no oxide of Hf or Zr could be checked. Other temperatures are nearly unchecked, and the cold values can be much lower still, as Si₃N₄'s was at 100 K.", "at_300_k_w_per_m_k": 0.81, "along_x_y_and_z_at_300_k_w_per_m_k": [0.748, 0.888, 0.793], "by_temperature_w_per_m_k": {"100 K": 0.363, "150 K": 0.524, "200 K": 0.648, "250 K": 0.741, "300 K": 0.81, "400 K": 0.9, "500 K": 0.953, "600 K": 0.985}}, "dielectric_response": {"method": "Perturbation theory in r²SCAN+rVV10 by our DFT code, on a shifted 2×2×2 mesh, with the ions' part from the harmonic modes at Γ. One soft mode can dominate that part in a cell.", "known_error": "These weren't themselves checked against measurements. In 356 oxide cells both constants were a median 2% above those of a method in VASP, whose static constant erred by about 25% against measured oxides. That one was 1.6 to 1.8 times too high for five of nine films with much La or Zr, and only 0.4 to 0.6 of the four highest measured constants, those of Nb₂O₅, SrTa₂O₆, LaLuO₃ and a bismuth borate.", "electronic_dielectric_constant": 3.31, "static_dielectric_constant": 11.1, "mean_born_charges_e": {"Al": 2.93, "Hf": 4.62, "O": -2.07, "Si": 3.3}}, "run_times": ["r²SCAN+rVV10 relaxation, perturbation theory with a field and Allen–Feldman sums in our DFT code (97 atoms): 536 s on 16 vCPUs (AMD EPYC)."]}